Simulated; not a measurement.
{"formula": "ZrVTe4", "space_group": "C2/m", "property": "relaxed structure and formation energy", "method": {"name": "r²SCAN+rVV10", "program": "dft", "known_error": "On layered crystals in our tests, it missed measured formation enthalpies by 0.08 eV per atom and volumes by 1.9% on average. Its competing phases and elements may have used any of our builds. Put on one zero, their energies agreed within 0.13 meV per atom in nine of ten, but about one magnetic run in fifty ended in another state."}, "notes": ["A learned potential took the relaxation's first steps, and DFT finished it. No distortion of lower symmetry was looked for, except any that an order of spins or orbitals brings, so the crystal may be unstable against one.", "The values with spin–orbit coupling rest on a further run, with no atom moved and the spins started along c. All the others leave it out.", "The hull is built from a list of measured and predicted phases of these elements, in the same method. Most of those were relaxed by a learned potential and then loosely by DFT, which in a few left the potential's cell as it was.", "In our tests the cohesive energies of 22 transition metals missed by 0.4 eV per atom on average, and a compound carries its elements' errors in proportion.", "The states at the Fermi level are averaged over about 0.1 eV.", "A label such as Te1 counts that element's sites, in the structure's order.", "The formation energy is relative to ω-Zr (lower in r²SCAN+rVV10 than its usual form), bcc V and trigonal Te.", "Our list of phases has no other structure of this formula, so none was compared.", "r²SCAN+rVV10 can give a metal moments that are too large, or that the real one lacks, and can choose the wrong order."], "caution": "Some of these results are doubtful; see the notes after them.", "values": {"formation_energy_eV_per_atom": -0.722, "energy_above_hull_meV_per_atom": 80, "cohesive_energy_eV_per_atom": 4.21, "band_gap_eV": 0.0, "states_at_fermi_level_per_eV_per_atom": 0.41, "unenhanced_sommerfeld_coefficient_mJ_per_K2_per_mol_of_atoms": 0.96, "density_g_per_cm3": 6.35, "volume_Å3_per_atom": 28.46, "magnetic_order": "antiferromagnetic", "kind_of_order_is_decided_in_this_method": false, "net_moment_μB_per_formula_unit": 0.0, "formation_energy_with_spin_orbit_eV_per_atom": -0.723, "band_gap_with_spin_orbit_eV": 0.0, "states_at_fermi_level_with_spin_orbit_per_eV_per_atom": 0.4, "dimensions_of_bonding": 2, "is_polar": false, "nearest_neighbours_Å": {"V–Te": 2.76, "Zr–Te": 2.86}, "neighbours": {"Zr": "6 Te (4 at 2.86 and 2 at 2.87 Å) [ZrTe₆ octahedron, angles 84 to 96°]", "V": "6 Te (4 at 2.76 and 2 at 2.80 Å) [VTe₆ octahedron, angles 84 to 96°]", "Te1": "2 V at 2.76 Å and 1 Zr at 2.87 Å", "Te2": "1 V at 2.80 Å and 2 Zr at 2.86 Å"}, "shortest_distances_of_other_pairs_Å": {"Zr–Zr": 3.83, "V–V": 3.83, "Zr–V": 3.84}, "lowest_mixture_of_other_formulas": [{"formula": "VTe2", "space_group": "Pa-3", "share_of_atoms": 0.5, "formation_energy_eV_per_atom": -0.547, "structure_is_by_analogy": true}, {"formula": "ZrTe2", "space_group": "P-3m1", "share_of_atoms": 0.5, "formation_energy_eV_per_atom": -1.057, "structure_is_from": "the Materials Project"}], "energy_above_that_mixture_meV_per_atom": 80}, "structure": {"cell": {"a": 14.962, "b": 3.826, "c": 6.663, "beta": 116.46}, "sites": [["Zr", "2a", 0, 0, 0], ["V", "2d", 0, 0.5, 0.5], ["Te", "4i", 0.1275, 0, 0.7806], ["Te", "4i", 0.3672, 0, 0.691]], "relaxed_in": "r²SCAN+rVV10", "before_relaxation": {"source": "a calculated one from the Alexandria database", "space_group": "C2/m", "cell": {"a": 15.499, "b": 3.817, "c": 6.603, "beta": 115.14}, "sites": [["Zr", "2a", 0, 0, 0], ["V", "2d", 0, 0.5, 0.5], ["Te", "4i", 0.1234, 0, 0.774], ["Te", "4i", 0.3705, 0, 0.6927]]}}, "notes_on_the_results": {"notes": ["Through its 6 Te, Zr shares edges with 2 Zr and 4 V. Through its 6 Te, V shares edges with 4 Zr and 2 V.", "The strongest bonds, judged by their lengths, form layers, and the shortest contact between those is Te–Te at 3.81 Å.", "The magnetic order is undecided, since the lowest states are too close to rank with confidence."]}, "run_times": {"relaxation_and_ground_state": ["The learned potential PET-OMat, first guess at the structure, which DFT may not use (6 atoms): 11 s on 4 vCPUs (AMD EPYC).", "r²SCAN+rVV10 single point, 2 runs (6 atoms): 9 s (48 k-points, spin-polarised) and 12 s (240 k-points, light settings) on 4 vCPUs (AMD EPYC).", "r²SCAN+rVV10 single point, 10 runs (spin-polarised, light settings): from 8 s (6 atoms, 288 k-points) to 36 s (24 atoms, 60 k-points) on 16 vCPUs, summing to 3.2 min.", "r²SCAN+rVV10 relaxation, 7 runs (spin-polarised): from 23 s (6 atoms, 512 k-points, 6 steps) to 1.9 min (24 atoms, 160 k-points, 4 steps) on 16 vCPUs, summing to 5.1 min.", "r²SCAN+rVV10 single point with band energies (24 atoms, 160 k-points, bands at 113 k-points, spin-polarised): 2.5 min on 16 vCPUs (AMD EPYC).", "r²SCAN+rVV10 single point with density of states (24 atoms, 36 k-points, 288-point k-mesh for the density of states, spin-polarised): 79 s on 16 vCPUs (AMD EPYC).", "r²SCAN+rVV10+SOC single point with density of states (24 atoms, 36 k-points, 288-point k-mesh for the density of states): 3.3 min on 16 vCPUs (AMD EPYC).", "Together these used 4.1 vCPU-hours."]}}